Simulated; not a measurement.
{"step": "Sc(Me-amd)Cp2* → Sc(cyclo[CCHCHCHCH])(Me-amd)(Cp)* + H*", "covered_by": "Al*, 31 in the cell, or 15.3 a nm²", "abbreviations": {"Me-amd": "N,N'-dimethylacetamidinate, C4H9N2", "Cp": "cyclopentadienyl, C5H5"}, "face": "Al₃Sc(111)", "about": "Part of a network of reactions for the thermal atomic layer deposition of Al3Sc on itself. The slab was cut from the crystal at rev-vdW-DF2's lattice (a = 4.094 Å), and is 7.3 Å thick, with its lowest 50% of atoms held and Al and Sc outermost. In rev-vdW-DF2 it had the lowest surface energy of 9 endings of 5 low-index faces that aren't polar, each in its smallest cell, at chemical potentials midway between those of the film's equilibria with its two neighbouring solids. In rev-vdW-DF2's tests of this slab with Cl, CO and an adatom, a finer k-mesh than the energies' moved an energy of adsorption by up to 0.03 eV (2.3%), a wider cell (where the site was the same) by 0.04 eV (2.8%), and more held layers by 0.11 eV (7.6%), where the percentages are of those energies' mean size.", "method": "Plane-wave PAW DFT in our DFT code. rev-vdW-DF2 made the structures and vibrations, from starts that learned potentials proposed, and r²SCAN+rVV10, optB88-vdW and RPBE are single points on those structures. optB88-vdW is close kin to rev-vdW-DF2, so their agreement shows little. RPBE has no dispersion, so it binds large fragments too weakly, to the slab and to each other. A star marks what is adsorbed. Energies are electronic, with no zero-point energy unless they say so. PET-MAD ran with D3 dispersion. The slab is Al84Sc28, with its lowest 56 atoms held, in a cell of 2.03 nm² by 30 Å, with a dipole correction. Its k-mesh is 2×2 shifted for structures and 2×2 shifted for energies, which are extrapolated from a Gaussian smearing of 0.2 eV. Each energy had a search for lower electronic states. rev-vdW-DF2's also tested for a magnet, and the other methods have spin only where it found one. In a bond or a structure the slab's atoms are marked (s) and the layer's (l), and z is from the slab's highest atom under the layer alone. Atoms count as bonded within 1.22 times the sum of their covalent radii plus 0.1 Å, and hollows of different stacking aren't told apart. Wavenumbers are with the slab held still, so by the reduced mass the stretch of a bond to one of its atoms is too low, by up to about half where that atom is much the lighter. The layer is held still too, so the stretch of a heavy atom's bond to one of its light atoms can be several times too low. The layer serves as the surface. Its atoms stay near their places in the lowest arrangement found in which all touch the slab, and none of the slab's moves by over about 1.8 Å. Each energy is taken against that layer alone. Whatever the equation names is added to the whole layer. Whether such a layer would form, or last at a process's temperature, isn't tested here. Each reactant and product is at its lowest found, in a cell of its own with the whole layer. But Sc(Me-amd)Cp2* was sought by landing the free molecule, so a lower form may lie behind a barrier. A path may pass through such a form, and the values still count from the given one.", "the_layer_alone_in_rev-vdW-DF2": {"copies_by_their_bonds": {"Al to 2 Al and 1 Sc": 12, "Al to 2 Al": 6, "Al to 1 Al": 6, "Al to 1 Al and 1 Sc": 6, "Al to 1 Sc": 1}, "contacts_of_bonding_length_between_copies": {"Al–Al": 93}}, "search": "The learned potential PET-MAD began 18 scans and 40 guesses with the bonds half made, and refined the lowest. DFT tried 3 of its lowest paths, and a lower one may exist. Moves between sites are taken to be faster than the step.", "known_errors": ["Against 15 barriers of small molecules on Ru, Rh, Ir and NiAl, derived from measurements (three are those of functionals that match molecular beams, one of them RPBE), the mean absolute error was 0.41 eV (46% of the mean size) in rev-vdW-DF2, 0.50 (55%) in r²SCAN+rVV10, 0.35 (39%) in optB88-vdW and 0.16 (18%) in RPBE. On average rev-vdW-DF2 put the 7 from the gas 0.56 eV (77%) too low, the 5 splittings on the surface 0.29 eV (31%) too low and the 3 recombinations 0.28 eV (22%) too high. In rev-vdW-DF2, 29 differences between them of over 0.2 eV (0.87 on average) were 58% off, and 86% had the right sign. So rev-vdW-DF2 missed our pass mark (0.2 eV and 25%, with differences under 50% off and 85% right in sign). RPBE met it. Trends between faces are barely tested. No measured case had a halogen, a precursor or a large ligand, or was on Mo or a silicide.", "In all 26 whole reactions that were checked against tabulated enthalpies (of metal halides, carbonyls and RuO₄), all four methods put the way from the gaseous precursor to the film too far uphill, by a mean 1.6 to 1.9 eV a molecule (47% to 57% of the mean size). Their spread doesn't show this error, and how it's shared among the steps is unknown.", "That check is of clean faces. Among spectators only two values were checked, water's binding among O on Ru and CO's barrier to burning among O on Rh (with 0.44 of a layer, against the measured 0.5), and the mean absolute error was 0.18 eV (20% of the mean size) in rev-vdW-DF2, 0.33 (37%) in r²SCAN+rVV10, 0.18 (21%) in optB88-vdW and 0.27 (30%) in RPBE. These are too few for a pass.", "A lower arrangement may exist. A fragment that is no step's reactant has seldom had such a start.", "It found one for 1 of the 2 that had none.", "In 14 random cases with no spin in the narrower cells, VASP's r²SCAN+rVV10 gave the saddles' heights over their two ends within 0.008 eV of this program's on average (1.0% of their mean size), and 0.04 eV at worst."], "outcome": "On the lowest proposed path DFT couldn't converge this step's saddle, so the barrier is only an estimate, which may be too high or too low. The top is no stationary point: DFT relaxed it with its reacting coordinates held where PET-MAD's path was highest, and with springs on any other bond within the adsorbate that was about to part. Its distances from the slab were held too, as a first relaxation slid away from that point or was otherwise unsound. ", "in_rev-vdW-DF2": {"apart": {"Sc(Me-amd)Cp2*": "C to 1 Al"}, "at_the_top": {"bonds_to_the_slab_Å": {"Sc1–Al(l)": [3.3], "N12–Al(l)": [1.98], "C21–Al(l)": [1.98], "H22–Al(l)": [1.84]}, "own_bonds_Å": {"Sc1–N6": 2.23, "C2–N6": 1.45, "Sc1–C7": 2.8, "N6–C7": 1.31, "C7–C8": 1.5, "Sc1–N12": 2.59, "C7–N12": 1.38, "N12–C13": 1.46, "Sc1–C17": 2.51, "Sc1–C19": 2.49, "C17–C19": 1.42, "Sc1–C21": 2.49, "C19–C21": 1.44, "Sc1–H22": 2.18, "Sc1–C23": 2.48, "C21–C23": 1.45, "Sc1–C25": 2.53, "C17–C25": 1.42, "C23–C25": 1.41, "Sc1–C27": 2.55, "Sc1–C29": 2.56, "C27–C29": 1.41, "Sc1–C31": 2.58, "C29–C31": 1.42, "Sc1–C33": 2.54, "C31–C33": 1.42, "Sc1–C35": 2.51, "C27–C35": 1.42, "C33–C35": 1.42}, "bader_charge_e": -1.29, "bader_charges_e": {"Sc1": 1.75, "C2": 0.34, "N6": -1.2, "C7": 0.98, "C8": -0.01, "N12": -1.36, "C13": 0.31, "C17": -0.15, "C19": -0.15, "C21": -0.7, "C23": -0.18, "C25": -0.11, "C27": -0.12, "C29": -0.15, "C31": -0.12, "C33": -0.15, "C35": -0.16}, "work_function_eV": {"the_layer_alone": 4.22, "with_it": 3.56}, "wavenumbers_cm-1": "447i 30i 5i 25 34 48 76 77 87 110 118 127 141 146 185 195 202 214 229 236 240 260 265 280 316 331 362 404 417 510 528 582 585 602 604 607 692 759 763 772 783 791 795 830 833 834 839 857 864 881 892 916 946 997 1007 1013 1020 1030 1033 1050 1057 1062 1076 1086 1110 1129 1132 1135 1146 1157 1250 1278 1321 1349 1351 1359 1365 1388 1402 1407 1409 1411 1421 1430 1434 1438 1443 1449 1453 1551 2887 2900 2932 2952 2958 2996 3001 3025 3035 3089 3105 3118 3120 3121 3135 3143 3147 3161"}}, "notes": ["Sc(Me-amd)Cp2* is taken as it lands from the gas, with no full bond from its Sc to the slab. A form with one may be much lower, and may be the one in which it lands on another face.", "The two faces' tops are bound in unlike ways, so their difference includes a change of path.", "In RPBE the reactant lies above the free molecule at this structure, so barriers and rates from that state mean little there."], "doubts": ["Some of these results are doubtful; see the notes after them."], "notes_on_the_results": {"doubts": ["Sc(Me-amd)Cp2* moves distant atoms of the slab or the layer by up to 0.84 Å, so its energy may include a change of the face itself.", "The top moves distant atoms of the slab or the layer by up to 0.89 Å, so its energy may include a change of the face itself."]}, "run_times": ["a search for a fragment's layers with the learned potential PET-MAD (147 atoms): 6,110 s on 16 vCPUs (AMD EPYC).", "anneals by molecular dynamics, and relaxations with a learned potential, and not DFT, 2 runs (143 to 144 atoms): 109 to 143 s each on one shared H100.", "relaxations with a learned potential, and not DFT, 2 runs (143 to 144 atoms): 2 s each on one shared H100.", "rev-vdW-DF2 relaxation of a slab in our DFT code, 8 runs (143 to 144 atoms): 79 to 552 s each on 16 vCPUs (AMD EPYC, Intel Xeon).", "rev-vdW-DF2 single point on a slab in our DFT code, with a search for lower electronic states, 4 runs (143 to 179 atoms): 38 to 552 s each on 16 vCPUs (AMD EPYC, Intel Xeon).", "a search for a fragment's poses with the learned potential PET-MAD (179 atoms): 3,033 s on 16 vCPUs (AMD EPYC).", "a search for a step's saddles with the learned potential PET-MAD (179 atoms): 5,138 s on 16 vCPUs (Intel Xeon).", "rev-vdW-DF2 search for a saddle and its ends in our DFT code, with the learned potential PET-MAD choosing the steps, 2 runs (179 atoms): 5,559 to 11,981 s each on 16 vCPUs (Intel Xeon).", "r²SCAN+rVV10 single point on a slab in our DFT code, with a search for lower electronic states, 2 runs (143 to 179 atoms): 131 to 647 s each on 16 vCPUs (AMD EPYC, Intel Xeon).", "optB88-vdW single point on a slab in our DFT code, with a search for lower electronic states, 2 runs (143 to 179 atoms): 51 to 146 s each on 16 vCPUs (AMD EPYC, Intel Xeon).", "RPBE single point on a slab in our DFT code, with a search for lower electronic states, 2 runs (143 to 179 atoms): 50 to 101 s each on 16 vCPUs (AMD EPYC, Intel Xeon).", "rev-vdW-DF2 relaxation of a held top in our DFT code, with the learned potential PET-MAD choosing the steps, 2 runs (179 atoms): 212 s each on 16 vCPUs (Intel Xeon).", "rev-vdW-DF2 force constants of an adsorbate by finite differences in our DFT code, 6 runs (179 atoms): 1,126 to 4,256 s each on 16 vCPUs (AMD EPYC, Intel Xeon)."]}